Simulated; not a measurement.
{"step": "MoO(OH)Cl2* → MoOCl2* + OH*", "face": "Mo(321)", "about": "Part of a network of reactions for the thermal atomic layer deposition of Mo on itself. The slab was cut from the crystal at rev-vdW-DF2's lattice (a = 3.149 Å), and is 8.2 Å thick, with its lowest 45% of atoms held. It has narrow (110) terraces, between close-packed steps. In rev-vdW-DF2's tests of this slab with Cl, CO and an adatom, a finer k-mesh than the energies' moved an energy of adsorption by up to 0.02 eV (0.9%), a wider cell (where the site was the same) by 0.010 eV (0.5%), and more held layers by 0.007 eV (0.4%), where the percentages are of those energies' mean size.", "method": "Plane-wave PAW DFT in our DFT code. rev-vdW-DF2 made the structures and vibrations, from starts that learned potentials proposed, and r²SCAN+rVV10, optB88-vdW and RPBE are single points on those structures. optB88-vdW is close kin to rev-vdW-DF2, so their agreement shows little, and RPBE has no dispersion, so it binds large fragments too weakly. A star marks what is adsorbed. Each fragment is alone in its cell on a clean face, where a film that grows is crowded and rough. Energies are electronic, with no zero-point energy unless they say so. The slab is Mo66, with its lowest 30 atoms held, in a cell of 1.11 nm² by 25 Å, with a dipole correction. Its k-mesh is 2×2 shifted for structures and 3×3 for energies, which are extrapolated from a Gaussian smearing of 0.2 eV. Each energy had a search for lower electronic states. rev-vdW-DF2's also tested for a magnet, and the other methods have spin only where it found one. Wavenumbers are with the slab held still, so by the reduced mass the stretch of a bond to one of its atoms is too low, by up to about half where that atom is much the lighter. Reactants and products are each at their lowest found, and apart, from runs that aren't among those timed here. Atoms count as bonded within 1.22 times the sum of their covalent radii plus 0.1 Å, and hollows of different stacking aren't told apart.", "search": "The learned potential PET-MAD began 18 scans and 40 guesses with the bonds half made, and refined the lowest, which it also tried at 24 other places. Another learned potential climbed from 32 copies of the lowest tops. DFT tried 2 of the lowest paths, and a lower one may exist. Moves between sites and conformers are taken to be faster than the step. One calculator jumped between all these structures, which is the likely cause of any warning on its trajectory's energy.", "known_errors": ["Against 15 barriers of small molecules on Ru, Rh, Ir and NiAl, derived from measurements (three are those of functionals that match molecular beams, one of them RPBE), the mean absolute error was 0.41 eV (46% of the mean size) in rev-vdW-DF2, 0.50 (55%) in r²SCAN+rVV10, 0.35 (39%) in optB88-vdW and 0.16 (18%) in RPBE. On average rev-vdW-DF2 put the 7 from the gas 0.56 eV (77%) too low, the 5 splittings on the surface 0.29 eV (31%) too low and the 3 recombinations 0.28 eV (22%) too high. In rev-vdW-DF2, 29 differences between them of over 0.2 eV (0.87 on average) were 58% off, and 86% had the right sign. So rev-vdW-DF2 missed our pass mark (0.2 eV and 25%, with differences under 50% off and 85% right in sign). RPBE met it. Trends between faces are barely tested. No measured case had a halogen, a precursor or a large ligand, or was on Mo or a silicide.", "In all 26 whole reactions that were checked against tabulated enthalpies (of metal halides, carbonyls and RuO₄), all four methods put the way from the gaseous precursor to the film too far uphill, by a mean 1.6 to 1.9 eV a molecule (47% to 57% of the mean size). Their spread doesn't show this error, and how it's shared among the steps is unknown.", "A random 162 steps were searched again on PET-MAD alone, about three times as hard and from another seed. In rev-vdW-DF2 its top was over 0.1 eV lower (about 14% of a typical barrier) in 24, and that much higher in 11. Only 10 of the lower ones were converged saddles that lead to the products, and those were at most 0.5 eV lower.", "As a test of the program alone, VASP made r²SCAN+rVV10 single points on the same structures for 1099 steps of smaller fragments without spin. Its barriers differed from our DFT code's by a mean 0.004 eV (0.6% of their mean size), and by at most 0.03."], "outcome": "The top is a saddle that was converged on DFT's forces, with a negative curvature along its mode. DFT relaxations from its two sides gave the structures before and after it. Those could stop at 0.05 eV/Å, so either may be a shelf and no true minimum.", "top_above_the_reactants_eV": {"rev-vdW-DF2": 0.43, "r²SCAN+rVV10": 0.47, "optB88-vdW": 0.44, "RPBE": 0.42, "range": "0.05 eV, 11% of their mean size (0.04 eV without RPBE)"}, "reaction_energy_eV": {"rev-vdW-DF2": -0.46, "r²SCAN+rVV10": -0.46, "optB88-vdW": -0.45, "RPBE": -0.51, "range": "0.06 eV, 13% of their mean size (0.01 eV without RPBE)", "signs": "agree"}, "rates": {"about": "By transition-state theory, at kT/h over the highest in free energy of the top and the two sides, with no tunnelling, diffusion or count of equivalent paths. Where two fragments meet, a constant is per site, and is to be multiplied by both coverages. The adsorbate's atoms vibrate harmonically on a rigid slab, with imaginary modes and those under 50 cm⁻¹ raised to that, which understates the entropy of what is loosely bound.", "°C": [200, 300, 400], "forward": {"rev-vdW-DF2_zero_point_change_to_the_top_eV": -0.03, "rev-vdW-DF2_prefactor_over_the_top_at_300_°C_per_s": "6.5e+12", "log10_rate_constant_per_s": {"rev-vdW-DF2": [8.5, 9.3, 9.8], "r²SCAN+rVV10": [8.1, 9.0, 9.6], "optB88-vdW": [8.4, 9.2, 9.8], "RPBE": [8.7, 9.4, 10.0], "range": [0.6, 0.4, 0.4], "range_without_RPBE": [0.4, 0.3, 0.2]}}, "backward": {"rev-vdW-DF2_zero_point_change_to_the_top_eV": -0.02, "rev-vdW-DF2_prefactor_over_the_top_at_300_°C_per_s": "6.2e+12", "log10_rate_constant_per_s": {"rev-vdW-DF2": [3.5, 5.1, 6.3], "r²SCAN+rVV10": [3.1, 4.8, 6.0], "optB88-vdW": [3.6, 5.2, 6.3], "RPBE": [3.1, 4.8, 6.0], "range": [0.5, 0.4, 0.3], "range_without_RPBE": [0.5, 0.4, 0.3]}}}, "in_rev-vdW-DF2": {"apart": {"MoO(OH)Cl2*": "Mo to 6 Mo; Cl to 2 Mo (×2); O to 1 Mo; O to 2 Mo", "MoOCl2*": "Mo to 6 Mo; Cl to 2 Mo; Cl to 1 Mo; O to 3 Mo", "OH*": "O to 2 Mo"}, "along_the_path": {"before": {"eV_against_the_top_on_the_structures_mesh": -0.1, "parting_Mo1–O4_Å": 2.11, "bonded": "Mo to 6 Mo; Cl to 2 Mo; Cl to 1 Mo; O to 1 Mo; O to 2 Mo"}, "top": {"eV_against_the_top_on_the_structures_mesh": 0.0, "parting_Mo1–O4_Å": 2.51, "bonded": "Mo to 6 Mo; Cl to 2 Mo; Cl to 1 Mo; O to 2 Mo (×2)"}, "after": {"eV_against_the_top_on_the_structures_mesh": -1.36, "parting_Mo1–O4_Å": 3.81, "bonded": "Mo to 6 Mo; Cl to 2 Mo; Cl to 1 Mo; O to 2 Mo (×2)"}}, "at_the_top": {"bonds_to_the_slab_Å": {"Mo1–Mo(s)": [2.63, 2.71, 2.71, 3.1, 3.12, 3.15], "Cl2–Mo(s)": [2.51, 2.77], "Cl3–Mo(s)": [2.54], "O4–Mo(s)": [2.19, 2.33], "O6–Mo(s)": [1.98, 2.08]}, "own_bonds_Å": {"Mo1–Cl2": 2.64, "Mo1–Cl3": 2.42, "Mo1–O4": 2.51, "O4–H5": 0.99, "Mo1–O6": 2.04}, "bader_charge_e": -1.99, "bader_charges_e": {"Mo1": 0.87, "Cl2": -0.61, "Cl3": -0.57, "O4": -1.15, "H5": 0.52, "O6": -1.05}, "work_function_eV": {"clean": 4.45, "with_it": 4.67}, "d_band_centre_of_the_bonded_atoms_when_clean_eV": -0.18, "largest_move_of_a_slab_atom_Å": 0.16, "wavenumbers_cm-1": "190i 52 73 108 142 156 158 177 202 228 275 335 372 428 522 652 712 3279", "structure_Å": "Mo1 0.00 0.00 0.96; Cl2 2.24 1.12 1.78; Cl3 -0.87 2.13 1.70; O4 0.78 -2.34 1.44; H5 1.67 -2.05 1.12; O6 -1.66 -1.06 1.52; Mo(s) -0.98 0.24 -1.46; Mo(s) 1.06 -1.62 -1.52; Mo(s) -0.05 2.65 -0.65; Mo(s) 2.00 0.76 -0.69; Mo(s) -0.94 -2.39 0.09; Mo(s) -2.97 -0.50 0.14; Mo(s) 2.93 3.17 0.04; Mo(s) 1.02 -4.21 0.08"}}, "notes": ["Past the top further bonds part, to give MoOCl* + OH* + Cl*, so the path doesn't end at the equation's products, and any backward rate follows only from detailed balance."], "run_times": ["a search for a fragment's poses with the learned potential PET-MAD (72 atoms): 823 s on 16 vCPUs (AMD EPYC).", "a search for a step's saddles with the learned potential PET-MAD (72 atoms): 1,700 s on 16 vCPUs (AMD EPYC).", "rev-vdW-DF2 search for a saddle and its ends in our DFT code, with the learned potential PET-MAD choosing the steps, 2 runs (72 atoms): 657 to 1,139 s each on 16 vCPUs (AMD EPYC).", "rev-vdW-DF2 relaxation of a slab in our DFT code (66 atoms): 29 s on 16 vCPUs (AMD EPYC).", "rev-vdW-DF2 single point on a slab in our DFT code, with a search for lower electronic states, 3 runs (66 to 72 atoms): 16 to 469 s each on 16 vCPUs (AMD EPYC).", "r²SCAN+rVV10 single point on a slab in our DFT code, with a search for lower electronic states, 2 runs (66 to 72 atoms): 117 to 205 s each on 16 vCPUs (AMD EPYC).", "optB88-vdW single point on a slab in our DFT code, with a search for lower electronic states, 2 runs (66 to 72 atoms): 36 to 80 s each on 16 vCPUs (AMD EPYC).", "RPBE single point on a slab in our DFT code, with a search for lower electronic states, 2 runs (66 to 72 atoms): 34 to 58 s each on 16 vCPUs (AMD EPYC).", "searches for saddles and their ends with a learned potential, and not DFT (72 atoms): 46 s on one shared H100.", "rev-vdW-DF2 force constants of an adsorbate by finite differences in our DFT code (72 atoms): 740 s on 16 vCPUs (AMD EPYC)."]}